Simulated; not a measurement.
{"formula": "TbAuGe", "space_group": "P6_3mc", "property": "surface energy and work function", "of": {"face": "(1 0 -1 0)", "termination": "AuGe, with 2 Tb at 1.28 Å beneath it as cut"}, "method": {"name": "r²SCAN on a slab", "program": "our DFT code", "known_error": "In our r²SCAN tests, work functions were 0.2 eV too low on average and up to 0.7 (37 faces of 16 crystals), and five elements' mean surface energies within 21% of measurement; compounds' are untested."}, "notes": ["The surface stress is rough: in our test on one face of a metal, it went from 0.8 to 1.9 N/m with the mesh and the thickness.", "The slab is bare and stoichiometric. A learned potential (PET-OMat) chose its cut and starting positions, from which r²SCAN relaxed it. A reconstruction may have been missed, and no other thickness was tried.", "The values leave out spin–orbit coupling.", "The remaining notes are on the crystal's structure and ground state.", "Tb is calculated as trivalent, with its 4f electrons held in the core, so their moment and levels are left out. Its PAW file is pslibrary's, regenerated with an added f projector that was set by agreement with VASP.", "The ground state's values with spin–orbit coupling are our DFT code's without it, plus the changes that VASP finds in r²SCAN, since our DFT code can't add it with our PAW files that hold 4f electrons in the core."], "structure": {"cell": {"a": 4.429, "c": 7.402}, "sites": [["Tb", "2a", 0, 0, 0], ["Au", "2b", "1/3", "2/3", 0.215], ["Ge", "2b", "1/3", "2/3", 0.791]], "relaxed_in": "r²SCAN", "starting_structure": "a calculated one from the Materials Project", "slab": {"atoms": 24, "thickness_A": 15.3, "surface_cell": {"a": 4.43, "b": 7.4, "gamma": 90.0}}}, "values": {"surface_energy_J_per_m2": 1.52, "work_function_eV": 4.52, "tensile_surface_stress_averaged_over_directions_N_per_m": 1.5, "outer_atoms_move_out_from_slab_middle_A": {"Au": -0.16, "Ge": 0.01}}, "ground_state": {"method": "r²SCAN", "program": "our DFT code", "energy_above_hull_meV_per_atom": 0, "magnetic_order_without_4f_moments": "none"}, "notes_on_the_results": {"notes": ["The cut breaks 12.2 Au–Ge (2.62 Å), 12.2 Tb–Au (3.01 to 3.31 Å) and 12.2 Tb–Ge (2.99 to 3.34 Å) bonds per nm², for the two new faces together.", "Another cut of this face gives 1.5 J/m²."]}, "run_times": {"this_property": ["The learned potential PET-OMat, first guess at the structure, which DFT may not use (6 atoms): 12 s on 4 vCPUs (AMD EPYC).", "The learned potential PET-OMat, screening and relaxations of candidate slabs, 3 runs (at most 112 atoms): from 32 s (1 face) to 3.6 min (12 faces) on 16 vCPUs (AMD EPYC), summing to 4.8 min.", "Our DFT code, r²SCAN relaxation in a fixed cell, 6 runs (cell with vacuum): from 20 s (12 atoms, 81 k-points, 4 steps) to 6.8 min (60 atoms, 20 k-points, 6 steps) on 16 vCPUs (Intel Xeon), summing to 15 min.", "Our DFT code, r²SCAN single point, 7 runs: from 50 s (12 atoms, 936 k-points) to 7.5 min (60 atoms, 42 k-points, cell with vacuum) on 16 vCPUs (Intel Xeon), summing to 18 min.", "Our DFT code, r²SCAN single point, 4 runs: from 25 s (6 atoms, 1,521 k-points) to 3.1 min (6 atoms, 1,950 k-points) on 4 vCPUs (Intel Xeon), summing to 6.2 min.", "Together these used 10 vCPU-hours.", "These runs were for 6 cuts of its faces together."]}}